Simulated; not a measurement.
{"formula": "LaCe2YN4", "space_group": "P2/m", "property": "relaxed structure and formation energy", "method": {"name": "r²SCAN", "program": "dft", "known_error": "On compounds other than oxides and halides in our tests, it missed measured formation enthalpies by 0.06 eV per atom and volumes by 1.6% on average. Its competing phases and elements may have used any of our builds. Put on one zero, their energies agreed within 0.13 meV per atom in nine of ten, but about one magnetic run in fifty ended in another state."}, "notes": ["A learned potential took the relaxation's first steps, and DFT finished it. No distortion of lower symmetry was looked for, except any that an order of spins or orbitals brings, so the crystal may be unstable against one.", "The hull is built from a list of measured and predicted phases of these elements, in the same method. Most of those were relaxed by a learned potential and then loosely by DFT, which in a few left the potential's cell as it was.", "In our tests the cohesive energies of 22 transition metals missed by 0.4 eV per atom on average, and a compound carries its elements' errors in proportion.", "The states at the Fermi level are averaged over about 0.1 eV.", "A label such as Ce1 counts that element's sites, in the structure's order.", "Our list of phases has no other structure of this formula, so none was compared.", "r²SCAN leaves the 4f electron of trivalent Ce at the Fermi level, which can make an insulator a metal. A partly filled 4f shell has several states in r²SCAN, and a calculation can end in one that is up to 0.1 eV per atom above the lowest.", "r²SCAN can give a metal moments that are too large, or that the real one lacks, and can choose the wrong order.", "The moment on Ce is the spin alone, without the orbital moment, which opposes the spin and is usually larger."], "structure": {"cell": {"a": 6.212, "b": 3.588, "c": 6.249, "beta": 109.36}, "sites": [["La", "1a", 0, 0, 0], ["Ce", "1e", 0.5, 0.5, 0], ["Ce", "1g", 0.5, 0, 0.5], ["Y", "1f", 0, 0.5, 0.5], ["N", "2m", 0.2516, 0, 0.7394], ["N", "2n", 0.261, 0.5, 0.2671]], "relaxed_in": "r²SCAN", "before_relaxation": {"source": "a calculated one from the Alexandria database", "space_group": "P2/m", "cell": {"a": 6.203, "b": 3.586, "c": 6.237, "beta": 109.44}, "sites": [["La", "1a", 0, 0, 0], ["Ce", "1e", 0.5, 0.5, 0], ["Ce", "1g", 0.5, 0, 0.5], ["Y", "1f", 0, 0.5, 0.5], ["N", "2m", 0.2563, 0, 0.743], ["N", "2n", 0.2654, 0.5, 0.2655]]}}, "values": {"formation_energy_eV_per_atom": -1.699, "energy_above_hull_meV_per_atom": 26, "cohesive_energy_eV_per_atom": 6.09, "band_gap_eV": 0.0, "states_at_fermi_level_per_eV_per_atom": 0.47, "unenhanced_sommerfeld_coefficient_mJ_per_K2_per_mol_of_atoms": 1.11, "density_g_per_cm3": 7.13, "volume_Å3_per_atom": 16.43, "magnetic_order": "antiferromagnetic", "kind_of_order_is_decided_in_this_method": true, "net_moment_μB_per_formula_unit": 0.0, "dimensions_of_bonding": 3, "is_polar": false, "nearest_neighbours_Å": {"Ce–N": 2.47, "Y–N": 2.51, "La–N": 2.6}, "neighbours": {"La": "6 N (2 at 2.60 and 4 at 2.62 Å), 6 Ce (4 at 3.59 and 2 at 3.60 Å), 2 La at 3.59 Å and 4 Y at 3.60 Å [LaN₆ octahedron, angles 87 to 93°]", "Ce1": "6 N at 2.57 Å, 4 La at 3.59 Å, 6 Ce (2 at 3.59 and 4 at 3.60 Å) and 2 Y at 3.60 Å [CeN₆ octahedron, angles 87 to 93°]", "Ce2": "6 N (4 at 2.47 and 2 at 2.48 Å), 4 Y at 3.59 Å, 6 Ce (2 at 3.59 and 4 at 3.60 Å) and 2 La at 3.60 Å [CeN₆ octahedron, angles 87 to 93°]", "Y": "6 N (2 at 2.51 and 4 at 2.52 Å), 6 Ce (4 at 3.59 and 2 at 3.60 Å), 2 Y at 3.59 Å and 4 La at 3.60 Å [YN₆ octahedron]", "N1": "3 Ce (1 at 2.48 and 2 at 2.57 Å), 2 Y at 2.52 Å and 1 La at 2.60 Å", "N2": "3 Ce (2 at 2.47 and 1 at 2.57 Å), 1 Y at 2.51 Å and 2 La at 2.62 Å"}, "lowest_mixture_of_other_formulas": [{"formula": "LaCeN2", "space_group": "R-3m", "share_of_atoms": 0.5, "formation_energy_eV_per_atom": -1.619, "structure_is_from": "the Materials Project"}, {"formula": "CeN", "space_group": "Fm-3m", "share_of_atoms": 0.25, "formation_energy_eV_per_atom": -1.7, "structure_is_from": "the Materials Project"}, {"formula": "YN", "space_group": "Fm-3m", "share_of_atoms": 0.25, "formation_energy_eV_per_atom": -1.959, "structure_is_from": "the Materials Project"}], "energy_above_that_mixture_meV_per_atom": 26}, "notes_on_the_results": {"notes": ["Through its 6 N, La shares edges with 2 La, 6 Ce and 4 Y, and corners with 6 Ce. Through its 6 N, Ce1 shares edges with 4 La, 6 Ce and 2 Y, and corners with 6 Y. Through its 6 N, Ce2 shares edges with 2 La, 6 Ce and 4 Y, and corners with 6 La. Through its 6 N, Y shares edges with 4 La, 6 Ce and 2 Y, and corners with 6 Ce.", "The formation energy is relative to double hcp La, fcc Ce, hcp Y (ferromagnetic in r²SCAN, unlike the real metal; the moments lower that metal by about 40 meV per Y atom) and N₂ molecules."]}, "run_times": {"relaxation_and_ground_state": ["The learned potential PET-MAD, first guess at the structure, which DFT may not use (8 atoms): 15 s on 4 vCPUs (AMD EPYC).", "r²SCAN single point, 6 runs (8 atoms): from 19 s (80 k-points, spin-polarised) to 53 s (240 k-points, spin-polarised, light settings) on 4 vCPUs (Intel Xeon), summing to 3.9 min.", "r²SCAN single point, 15 runs (spin-polarised): from 6 s (8 atoms, 288 k-points, light settings) to 3.4 min (32 atoms, 64 k-points, light settings) on 16 vCPUs, summing to 11 min.", "r²SCAN relaxation (8 atoms, 288 k-points, spin-polarised, 6 steps): 57 s on 16 vCPUs (Intel Xeon).", "r²SCAN single point (8 atoms, 250 k-points, spin-polarised, light settings): 3.4 min on 4 vCPUs (Intel Xeon).", "r²SCAN single point with band energies (16 atoms, 336 k-points, bands at 258 k-points, spin-polarised): 87 s on 16 vCPUs (Intel Xeon).", "Together these used 4.0 vCPU-hours."]}}